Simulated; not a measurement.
{"formula": "LiNbO3", "space_group": "R3c", "property": "effective masses", "method": {"name": "r²SCAN without spin–orbit coupling or phonons, as the bare bands' conductivity masses, averaged over each edge's carriers at 300 K", "program": "The DFT code and BoltzTraP2 26.3.1", "known_error": "We have no test on bands as narrow as its holes', whose masses depend strongly on the functional, and whose real carriers often hop as small polarons, while in our tests the electrons' masses of 12 semiconductors were 8% off HSE06's."}, "notes": ["A carrier's mass is the harmonic mean over directions.", "The distance to the next band is the least at one k-point, among the states within 0.1 eV of the edge.", "Coordinates of k are in the reciprocal axes of the conventional cell.", "The remaining notes are on the crystal's structure and ground state.", "In a wide-gap oxide of Ti, V, Nb, Ta, Mo or W, the gap in r²SCAN is typically 0 to 15% below the measured edge of absorption, by our tests."], "structure": {"cell": {"a": 5.138, "c": 13.885}, "sites": [["Li", "6a", 0, 0, 0], ["Nb", "6a", 0, 0, 0.218], ["O", "18b", 0.0448, 0.3436, 0.281]], "relaxed_in": "r²SCAN", "starting_structure": "a calculated one from the Materials Project"}, "values": {"electron_mass_mₑ": 1.6, "electron_masses_by_direction_mₑ": {"in the ab plane": 1.9, "along c": 1.2}, "electron_density_of_states_mass_mₑ": 7.9, "effective_density_of_conduction_states_at_300_K_per_cm3": 5.6e+20, "conduction_bottom_at": "near k = (0.23, 0.38, 1)", "distance_to_the_next_conduction_band_eV": 0.0, "hole_mass_mₑ": 3.7, "hole_masses_by_direction_mₑ": {"in the ab plane": 3.2, "along c": 5.3}, "hole_density_of_states_mass_mₑ": 8.8, "effective_density_of_valence_states_at_300_K_per_cm3": 6.5e+20, "valence_top_at": "near k = (0, 0, 0.43)", "distance_to_the_next_valence_band_eV": 0.0}, "ground_state": {"method": "r²SCAN", "program": "dft", "energy_above_hull_meV_per_atom": 0, "magnetic_order": "none"}, "notes_on_the_results": {"notes": ["Two bands meet at the valence top, to within 5 meV.", "The remaining notes are on the crystal's structure and ground state.", "The crystal's relaxation began in space group P1 with 50 atoms in the primitive cell, and ended within 0.03 Å of the higher symmetry of space group R3c."]}, "run_times": {"this_property": ["r²SCAN single point with band energies, 3 runs (10 atoms, 108 k-points): from 6 s (bands at 1 k-point) to 15 s (bands at 114 k-points) on 4 vCPUs (AMD EPYC), summing to 32 s.", "r²SCAN single point with band energies, 4 runs (10 atoms, 108 k-points): from 8 s (bands at 290 k-points) to 17 s (bands at 320 k-points) on 16 vCPUs (AMD EPYC), summing to 43 s.", "BoltzTraP2, band interpolation and Boltzmann transport (10 atoms, 9 bands, 686 irreducible k-points): 39 s on 4 vCPUs (AMD EPYC).", "Together these used 16 vCPU-minutes."]}}